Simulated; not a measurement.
{"formula": "Ti6Rh5Au", "space_group": "Immm", "property": "magnetic moments under pressure", "method": {"name": "r²SCAN, from cells of slightly less and more volume with the shape and atoms relaxed, at 0 K", "program": "dft", "known_error": "In our tests of r²SCAN on three strongly magnetic metals, the net moment's fall with pressure was within 12% of the measured one in two of them, but three times too small in YFe₂, and in 29 crystals whose d ln m/d ln V was 1 or more, another meta-GGA found no magnetic order in half, and typically differed by a factor of two in the rest."}, "notes": ["The values leave out spin–orbit coupling."], "caution": "Some of these results are doubtful; see the notes after them.", "structure": {"cell": {"a": 4.101, "b": 7.156, "c": 12.29}, "sites": [["Ti", "4g", 0, 0.2347, 0], ["Ti", "8l", 0, 0.2572, 0.3304], ["Rh", "2b", 0, 0.5, 0.5], ["Rh", "4i", 0, 0, 0.1696], ["Rh", "4j", 0.5, 0, 0.3372], ["Au", "2c", 0.5, 0.5, 0]], "relaxed_in": "r²SCAN", "starting_structure": "a calculated one from the Alexandria database"}, "values": {"log_moment_slope_with_log_volume": 1.86, "hydrostatic_bulk_modulus_GPa": 195}, "ground_state": {"method": "r²SCAN", "program": "dft", "energy_above_hull_meV_per_atom": 48, "magnetic_order": "antiferromagnetic"}, "notes_on_the_results": {"notes": ["With 2% less and more volume (steps of 0.02 in ln V), and the shape and atoms relaxed, in the same magnetic order, the pressure changes by +4.07 and −3.71 GPa, which is a bulk modulus of 195 GPa. Each 1% of volume changes a by 0.36%, b by 0.29% and c by 0.35%.", "The integral of the spin density's size, which is 0.27 μB per atom, changes by −3.64% when squeezed and by +3.80% when stretched, so d ln m/d ln V is 1.86.", "A small strain leads to a lower energy, so the structure may be unstable, and these results are for it with its symmetry kept.", "The remaining notes are on the crystal's structure and ground state.", "DFT often gives a metal weak moments that the real one lacks, so this one's may not be real."]}, "run_times": {"this_property": ["r²SCAN relaxation in a fixed cell, 8 runs (24 atoms, 240 k-points, spin-polarised): from 93 s (2 steps) to 3.7 min (4 steps) on 16 vCPUs (Intel Xeon), summing to 19 min."]}}